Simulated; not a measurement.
{"formula": "SrMg14NiO16", "space_group": "Pmmm", "property": "refractive index and optical absorption", "method": {"name": "r²SCAN+U by independent particles, moved to HSE06's gap, without excitons, local fields, phonons or spin–orbit coupling", "program": "dft", "known_error": "We have no test on magnets, and in our tests on 54 other crystals with direct gaps over 1.2 eV, it missed the refractive index measured below the gap by 3% on average."}, "notes": ["In a magnet one shift for all transitions is crude, and those within an ion's own shell, which colour many such crystals, are missing.", "The onsets share the error of HSE06's gap. In our tests on 44 magnetic insulators of 3d metals, HSE06 missed the measured gap, mostly an edge of absorption, by 0.7 eV on average, and was usually too wide.", "The remaining notes are on the crystal's structure and ground state.", "In our tests on oxides of divalent Mn or Ni, the gap in r²SCAN with a U was mostly too narrow, by up to 1.8 eV.", "r²SCAN+U can choose the wrong magnetic order, or give one to a crystal that really has none."], "caution": "Some of these results are doubtful; see the notes after them.", "values": {"refractive_index_at_long_wavelengths": 1.73, "electronic_permittivity": 3.0, "refractive_index_at_589_nm": 1.75, "refractive_index_at_589_nm_by_polarisation": {"along a": 1.77, "along b": 1.75, "along c": 1.74}, "birefringence_at_long_wavelengths": 0.022, "birefringence_at_589_nm": 0.025, "abbe_number": 56, "onset_of_direct_absorption_at_1_per_μm_eV": 5.01, "onset_above_band_gap_eV": 0.27, "onset_of_direct_absorption_at_10_per_μm_eV": 5.51, "direct_absorption_at_589_nm_per_μm": 0, "efficiency_of_an_ideal_solar_cell_0.5_μm_thick_by_direct_absorption_percent": 0.0}, "structure": {"cell": {"a": 4.338, "b": 8.54, "c": 8.552}, "sites": [["Sr", "1a", 0, 0, 0], ["Mg", "1c", 0, 0, 0.5], ["Mg", "1g", 0, 0.5, 0.5], ["Mg", "2o", 0.5, 0.2604, 0], ["Mg", "2p", 0.5, 0.2517, 0.5], ["Mg", "2s", 0.5, 0, 0.2595], ["Mg", "2t", 0.5, 0.5, 0.2499], ["Mg", "4u", 0, 0.2561, 0.2553], ["Ni", "1e", 0, 0.5, 0], ["O", "1b", 0.5, 0, 0], ["O", "1d", 0.5, 0, 0.5], ["O", "1f", 0.5, 0.5, 0], ["O", "1h", 0.5, 0.5, 0.5], ["O", "2m", 0, 0.2709, 0], ["O", "2n", 0, 0.2547, 0.5], ["O", "2q", 0, 0, 0.2719], ["O", "2r", 0, 0.5, 0.2557], ["O", "4v", 0.5, 0.2505, 0.2497]], "relaxed_in": "r²SCAN+U (U = 2.4 eV on Ni)", "starting_structure": "a calculated one from the Materials Project"}, "ground_state": {"method": "r²SCAN+U", "program": "dft", "energy_above_hull_meV_per_atom": 98, "magnetic_order": "antiferromagnetic"}, "notes_on_the_results": {"notes": ["Every transition is moved up by 1.19 eV, which makes the least direct gap 4.73 eV, as in HSE06. That is also its band gap. The calculated cell, of 64 atoms, is nearly 32 copies of a smaller one, whose bands it folds together, so the least direct gap here may be an indirect gap of that smaller cell.", "The transition across r²SCAN+U's least direct gap is forbidden or nearly so: its Kane energy 2|p|²/m is under 0.01 eV. The first transition at that point whose mean Kane energy is 1 eV or more lies 1.53 eV higher.", "Some polarisation reaches 1 per μm at 4.99 eV, but from 5.20 to 5.45 eV none does, and only at 6.22 eV do they all. By axis, it is first reached at 4.99 eV along a, 5.47 eV along b and 6.08 eV along c. In between, the strongest absorption falls back to 0.08 per μm, at 5.32 eV.", "Up to 12 eV, the mean ε₂, smoothed by 0.1 eV, has peaks of 0.23 at 5.1 eV, 0.31 at 5.8 eV and 3.8 at 10.6 eV.", "A weaker band lies below the main absorption, and the onset at 1 per μm may be either's."]}, "run_times": {"this_property": ["HSE06 single point (64 atoms, 2×2×2 k-mesh, spin-polarised): 45 s on 16 vCPUs (AMD EPYC).", "r²SCAN+U single point with independent-particle optics (64 atoms, 81 k-points, 438 bands, k·p interpolation between the k-points, spin-polarised): 5.5 min on 16 vCPUs (AMD EPYC).", "r²SCAN+U single point with independent-particle optics (64 atoms, 81 k-points, 1 k-point for the optics, 117 empty bands, spin-polarised): 81 s on 16 vCPUs (AMD EPYC).", "Together these used 2.0 vCPU-hours."]}}